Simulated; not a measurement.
{"formula": "BaZrO3", "space_group": "R-3c", "property": "Seebeck coefficient against doping and temperature", "of": {"carriers": "holes"}, "method": {"name": "Boltzmann equation at a constant relaxation time, on HSE06's bands with spin–orbit coupling, as our own script fitted them to its levels and r²SCAN's", "program": "The DFT code and BoltzTraP2 26.3.1", "known_error": "In our only tests with gaps over 1 eV in r²SCAN, on three oxides and TiCoSb, whose gaps reach 2.2 eV, it fell short of all 14 measured coefficients, typically by a third."}, "notes": ["BoltzTraP2 interpolated the bands from 205 k-points that symmetry leaves distinct, and misses further points near the edges by about 1 meV.", "Each mass is that of one parabolic band with as many holes and the same conductivity or Seebeck coefficient.", "The values without an axis are for grains of all orientations side by side.", "While one sign of carrier conducts, the coefficient depends on how the relaxation time changes with energy, and not on its length. The second set of values has scattering in proportion to the density of states, which in doped crystals missed measurements by more, nearly always falling short, and sometimes had the wrong sign.", "Doping only moves the Fermi level in the static crystal's bands, which is crude at 10²¹ per cm³. Phonon drag and polarons are left out, and whether the crystal can be so doped or so heated isn't calculated.", "The remaining notes are on the crystal's structure and ground state.", "The gap in r²SCAN is typically 20 to 30% too narrow, by our tests."], "caution": "Some of these results are doubtful; see the notes after them.", "values": {"net_doping_per_cm3": [1e+18, 1e+19, 1e+20, 1e+21], "seebeck_coefficient_microvolt_per_K": {"300 K": [741, 543, 346, 158], "600 K": [813, 614, 416, 220], "900 K": [847, 648, 450, 252]}, "seebeck_coefficient_with_scattering_by_density_of_states_microvolt_per_K": {"300 K": [685, 487, 296, 140], "600 K": [791, 592, 395, 206], "900 K": [828, 630, 432, 235]}, "seebeck_coefficient_by_axis_microvolt_per_K": {"a": {"300 K": [741, 543, 346, 158], "600 K": [813, 614, 416, 220], "900 K": [846, 648, 450, 252]}, "c": {"300 K": [741, 543, 346, 158], "600 K": [813, 614, 416, 220], "900 K": [847, 648, 450, 252]}}, "conductivity_over_relaxation_time_1e18_per_ohm_m_s": {"300 K": [0.015, 0.15, 1.4, 14], "600 K": [0.014, 0.14, 1.4, 14], "900 K": [0.014, 0.14, 1.4, 13]}, "conductivity_over_relaxation_time_by_axis_1e18_per_ohm_m_s": {"a": {"300 K": [0.015, 0.15, 1.4, 14], "600 K": [0.014, 0.14, 1.4, 14], "900 K": [0.014, 0.14, 1.4, 13]}, "c": {"300 K": [0.015, 0.15, 1.4, 14], "600 K": [0.014, 0.14, 1.4, 14], "900 K": [0.014, 0.14, 1.4, 13]}}, "fermi_level_below_the_valence_band_top_eV": {"300 K": [-0.15, -0.09, -0.03, 0.05], "600 K": [-0.36, -0.24, -0.12, 0.01], "900 K": [-0.59, -0.41, -0.23, -0.04]}, "conductivity_mass_in_electron_masses": {"300 K": [1.9, 1.9, 1.9, 2.0], "600 K": [2.0, 2.0, 2.0, 2.0], "900 K": [2.1, 2.1, 2.1, 2.1]}, "seebeck_mass_in_electron_masses": {"300 K": [6.8, 6.8, 6.8, 6.6], "600 K": [5.9, 5.9, 5.9, 5.7], "900 K": [5.1, 5.1, 5.1, 4.9]}, "highest_power_factor_over_relaxation_time_1e10_W_per_m_K2_s": {"300 K": 36, "600 K": 67, "900 K": 85}, "doping_at_that_power_factor_per_cm3": {"300 K": 1e+21, "600 K": 1e+21, "900 K": 1e+21}, "seebeck_coefficient_at_that_power_factor_microvolt_per_K": {"300 K": 158, "600 K": 220, "900 K": 252}, "gap_of_these_bands_eV": 4.67}, "structure": {"cell": {"a": 5.947, "c": 14.564}, "sites": [["Ba", "6a", 0, 0, 0.25], ["Zr", "6b", 0, 0, 0], ["O", "18e", 0.4921, 0, 0.25]], "relaxed_in": "r²SCAN", "starting_structure": "a calculated one from the Open Quantum Materials Database"}, "ground_state": {"method": "r²SCAN", "program": "dft", "energy_above_hull_meV_per_atom": 0, "magnetic_order": "none"}, "notes_on_the_results": {"notes": ["The bands are r²SCAN's, corrected by a fit to HSE06's own levels at 54 k-points. Near the edges the fit misses a point that is left out of it by about 3 meV, on average.", "The bands have a gap of 4.67 eV, against a gap of 3.71 eV in r²SCAN with spin–orbit coupling.", "Within 0.3 eV of their top, the valence bands have maxima at Γ (one valley, shared by 2 bands), at Γ (one valley, 0.02 eV lower) and at Γ (one valley, shared by 2 bands, 0.23 eV lower).", "The highest power factor is sought among the dopings of 10¹⁷ to 10²¹ per cm³ that give the coefficient the carriers' own sign, and leave the Fermi level within 0.5 eV of the gap. At 300, 600 and 900 K it is still rising at one of those limits.", "The remaining notes are on the crystal's structure and ground state.", "The crystal's structure is within 0.1 Å of space group Pm-3m."]}, "run_times": {"this_property": ["r²SCAN+SOC single point with band energies, 4 runs (10 atoms, 4×4×4 k-mesh): from 11 s (bands at 14 k-points) to 27 s (bands at 44 k-points) on 16 vCPUs (Intel Xeon), summing to 74 s.", "r²SCAN+SOC single point with band energies (10 atoms, 4×4×4 k-mesh, bands at 6 k-points): 27 s on 4 vCPUs (Intel Xeon).", "Gaussian-process model of a hybrid's correction to the bands, 3 runs: 1 to 2 s each on 4 vCPUs (AMD EPYC), summing to 5 s.", "HSE06+SOC single point with band energies, 2 runs (10 atoms, 3×3×3 k-mesh, light settings): 87 s (bands at 20 k-points) and 99 s (bands at 28 k-points) on 16 vCPUs (Intel Xeon).", "BoltzTraP2, band interpolation and Boltzmann transport (10 atoms, 12 bands, 205 irreducible k-points): 7 s on 4 vCPUs (AMD EPYC).", "BoltzTraP2, band interpolation and search for valleys (10 atoms, 12 bands, 205 irreducible k-points): 3 s on 4 vCPUs (AMD EPYC).", "Together these used 72 vCPU-minutes."]}}